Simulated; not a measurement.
{"material": "Ta(110) on TiAl-ended Ti₃AlC(111) (antiperovskite structure)", "family": "metal films on conducting carbides and nitrides", "design": {"metal": "Ta(110)", "substrate": "Ti3AlC(111):TiAl"}, "interface": "Ta(110) on TiAl-ended Ti₃AlC(111) (antiperovskite structure)", "metal_structure": "bcc", "model": "A clean film on a clean face, at 0 K. It is strained to a common cell with at least six of its atoms to a layer, and never to a smaller one or a multiple of that, even where the two lattices match, so it usually meets the face at many different sites. The work of adhesion is the work to part them, or twice the metal's surface energy if that is less. The contact angle follows from it by the Young–Dupré equation.", "method": "r²SCAN+rVV10 with PAW at 450 eV, in the DFT code. The learned potential PET-MAD searched for the face's reconstruction and the film's placing, and DFT relaxed the lowest that it found, with the ceramic's lower half held and the film's outer layers rigid. There is no dipole correction. Each material's crystal and surface energy, and an insulator's band edges, were calculated once beforehand, and aren't among this design's timed runs.", "check_against_measurements": {"summary": "The work of adhesion was compared with published wetting, mostly read at second hand (Samsonov 1980, Xiao 1996, Nicholas 1998, Frage 2002, and others). Nearly all is of liquid drops, whose works were divided by 0.78, the median ratio of the liquids' measured tensions to the calculated surface energies. Only six pairs on these crystals were scored, too few for a verdict. Changes between Ag, Cu, Co and Ni on TiN were 0.89 J/m² off, against 1.68 for predicting none. The one change of substrate was 2.7 J/m² off, against a single doubtful angle for Co on ZrN, so the least change is supported only for a change of metal. On TiN and TiC, Ag, Cu, Co and Sn came out 0.5 to 1.2 J/m² too high. Pairs that reacted in the laboratory or were disputed were left out, though some are allowed here, such as Co on TiC. The angle was not scored, and the height is unchecked. Those six are all on the rock salt structure. Two that were found later, Cu on Mo₂C and Ag on Ti₂SnC, were missed by 0.1 and 0.2 J/m². The second was calculated to wet fully, so its value is just twice silver's surface energy. The other structures are unchecked, as are films of Sb, Bi and compounds.", "properties": {"work of adhesion": {"bar": "missed, with an error in a change of 1.30 J/m² where at most 0.45 was allowed, on 4 independent changes where 8 were needed", "least_change_taken_as_resolved": "1.5 J/m²"}}}, "warnings": ["This face's ending names its highest atoms, or an ionic crystal's highest cation, which needn't make up its whole outer plane."], "work_of_adhesion_J_per_m2": 4.79, "work_to_part_J_per_m2": 4.79, "work_to_part_before_sides_relax_J_per_m2": 4.96, "work_to_part_by_PET_MAD_J_per_m2": 4.28, "given_back_as_sides_relax_J_per_m2": {"film": 0.08, "ceramic": 0.08}, "contact_angle_degrees": 48, "metal_surface_energy_J_per_m2": 2.86, "ceramic_surface_energy_mean_of_both_faces_J_per_m2": 2.89, "first_layer_above_highest_ceramic_atom_angstrom": 2.3, "first_layer_to_nearest_ceramic_atom": {"Ta–Ti": {"least_angstrom": 2.72, "mean_angstrom": 2.8, "film_atoms": 12, "film_atoms_near_the_least": 12, "near_means_within_angstrom": 0.35}, "Ta–Al": {"least_angstrom": 2.77, "mean_angstrom": 3.15, "film_atoms": 12, "film_atoms_near_the_least": 6, "near_means_within_angstrom": 0.35}, "Ta–C": {"least_angstrom": 3.65, "mean_angstrom": 4.2, "film_atoms": 12, "film_atoms_near_the_least": 3, "near_means_within_angstrom": 0.35}}, "in_the_top_angstrom_of_a_cell_of_the_bare_face": "1 Al and 3 Ti", "area_angstrom2": 89.9, "film_principal_strains": [0.0308, -0.0531], "angle_as_laid_between_film_shortest_in_plane_bond_and_face_shortest_repeat_degrees": 0.0, "k_mesh": [5, 2, 1], "crystals": ["Ti₃AlC is indexed in Pm-3m, with a = 4.160 Å, as DFT relaxed it. It started from the Materials Project's entry mp-3271, which PET-MAD relaxed first."], "structure_relaxed_by_PET_MAD": {"cell_angstrom": [[-2.942, 5.095, 0.0], [-11.767, -10.191, 0.0], [0.0, 0.0, 28.739]], "elements": ["Ti", "Ti", "Ti", "Ti", "Ti", "Ti", "Ti", "Ti", "Ti", "Al", "Al", "Al", "C", "C", "C", "Ti", "Ti", "Ti", "Ti", "Ti", "Ti", "Ti", "Ti", "Ti", "Al", "Al", "Al", "C", "C", "C", "Ti", "Ti", "Ti", "Ti", "Ti", "Ti", "Ti", "Ti", "Ti", "Al", "Al", "Al", "C", "C", "C", "Ti", "Ti", "Ti", "Ti", "Ti", "Ti", "Ti", "Ti", "Ti", "Al", "Al", "Al", "C", "C", "C", "Ta", "Ta", "Ta", "Ta", "Ta", "Ta", "Ta", "Ta", "Ta", "Ta", "Ta", "Ta", "Ta", "Ta", "Ta", "Ta", "Ta", "Ta", "Ta", "Ta", "Ta", "Ta", "Ta", "Ta", "Ta", "Ta", "Ta", "Ta", "Ta", "Ta", "Ta", "Ta", "Ta", "Ta", "Ta", "Ta", "Ta", "Ta", "Ta", "Ta", "Ta", "Ta", "Ta", "Ta", "Ta", "Ta", "Ta", "Ta"], "positions_angstrom": [[-7.324, 0.791, 13.642], [-1.595, 0.968, 13.803], [-10.234, -4.33, 13.728], [-5.885, -1.72, 13.619], [-3.104, 3.506, 13.731], [-8.715, -6.871, 13.798], [-7.236, -4.392, 13.734], [-4.543, 1.017, 13.747], [-13.26, -4.246, 13.732], [-8.699, -1.818, 13.733], [-3.1, -1.588, 13.72], [-11.791, -6.775, 13.828], [-5.87, -3.444, 12.492], [-3.002, 1.766, 12.541], [-11.745, -3.424, 12.564], [-7.347, -2.603, 11.298], [-4.436, 2.576, 11.314], [-10.296, -7.606, 11.381], [-5.84, -5.151, 11.329], [-2.959, 0.031, 11.351], [-11.785, -5.083, 11.323], [-10.281, -2.568, 11.344], [-4.4, -2.581, 11.298], [-1.485, 2.6, 11.381], [-8.809, -5.126, 11.359], [-5.866, -0.009, 11.311], [-11.797, -10.141, 11.367], [-8.822, -1.721, 10.122], [-2.95, -1.674, 10.126], [-11.77, -6.793, 10.145], [-7.355, -5.945, 8.925], [-4.413, -0.849, 8.925], [-13.238, -5.945, 8.925], [-8.826, -3.397, 8.925], [-5.884, 1.698, 8.925], [-11.767, -8.492, 8.925], [-7.355, -0.849, 8.925], [-1.471, -0.849, 8.925], [-10.296, -5.945, 8.925], [-5.884, -3.397, 8.925], [-2.942, 1.698, 8.925], [-11.767, -3.397, 8.925], [-8.826, -5.095, 7.68], [-5.884, 0.0, 7.68], [-0.0, 0.0, 7.68], [-7.363, 0.854, 6.455], [-1.479, 0.854, 6.455], [-10.305, -4.242, 6.455], [-5.885, -1.705, 6.454], [-2.943, 3.39, 6.454], [-8.827, -6.801, 6.454], [-7.349, -4.241, 6.453], [-4.407, 0.854, 6.453], [-13.232, -4.241, 6.453], [-8.826, -1.698, 6.577], [-2.942, -1.698, 6.577], [-11.768, -6.794, 6.577], [-5.884, -3.395, 5.5], [-2.943, 1.7, 5.5], [-11.768, -3.395, 5.5], [-4.785, 4.01, 16.121], [-6.238, 6.584, 16.218], [-8.019, 4.501, 16.058], [-9.838, 2.389, 16.059], [-11.541, 0.194, 16.162], [-13.189, -1.937, 16.17], [-14.846, -4.1, 16.147], [-6.561, 1.928, 16.088], [-8.355, -0.147, 16.08], [-12.988, 2.772, 16.125], [-14.655, 0.639, 16.117], [-16.324, -1.526, 16.152], [-3.249, 3.792, 18.534], [-4.702, 6.342, 18.532], [-6.438, 4.241, 18.482], [-8.171, 2.134, 18.477], [-9.88, 0.013, 18.502], [-11.597, -2.116, 18.537], [-13.3, -4.261, 18.509], [-7.932, 6.784, 18.503], [-9.651, 4.679, 18.471], [-11.366, 2.553, 18.49], [-13.086, 0.428, 18.521], [-14.777, -1.714, 18.52], [-4.857, 4.032, 20.909], [-6.328, 6.579, 20.909], [-8.044, 4.456, 20.909], [-9.76, 2.333, 20.909], [-11.476, 0.21, 20.909], [-13.192, -1.913, 20.909], [-14.908, -4.036, 20.909], [-6.573, 1.908, 20.909], [-8.289, -0.214, 20.909], [-12.947, 2.758, 20.909], [-14.663, 0.635, 20.909], [-16.379, -1.488, 20.909], [-3.264, 3.819, 23.239], [-4.734, 6.367, 23.239], [-6.451, 4.244, 23.239], [-8.167, 2.121, 23.239], [-9.883, -0.002, 23.239], [-11.599, -2.125, 23.239], [-13.315, -4.248, 23.239], [-7.922, 6.792, 23.239], [-9.638, 4.668, 23.239], [-11.354, 2.546, 23.239], [-13.07, 0.422, 23.239], [-14.786, -1.701, 23.239]]}, "structure_relaxed_by_DFT": {"cell_angstrom": [[-2.942, 5.095, 0.0], [-11.767, -10.191, 0.0], [0.0, 0.0, 28.739]], "elements": ["Ti", "Ti", "Ti", "Ti", "Ti", "Ti", "Ti", "Ti", "Ti", "Al", "Al", "Al", "C", "C", "C", "Ti", "Ti", "Ti", "Ti", "Ti", "Ti", "Ti", "Ti", "Ti", "Al", "Al", "Al", "C", "C", "C", "Ti", "Ti", "Ti", "Ti", "Ti", "Ti", "Ti", "Ti", "Ti", "Al", "Al", "Al", "C", "C", "C", "Ti", "Ti", "Ti", "Ti", "Ti", "Ti", "Ti", "Ti", "Ti", "Al", "Al", "Al", "C", "C", "C", "Ta", "Ta", "Ta", "Ta", "Ta", "Ta", "Ta", "Ta", "Ta", "Ta", "Ta", "Ta", "Ta", "Ta", "Ta", "Ta", "Ta", "Ta", "Ta", "Ta", "Ta", "Ta", "Ta", "Ta", "Ta", "Ta", "Ta", "Ta", "Ta", "Ta", "Ta", "Ta", "Ta", "Ta", "Ta", "Ta", "Ta", "Ta", "Ta", "Ta", "Ta", "Ta", "Ta", "Ta", "Ta", "Ta", "Ta", "Ta"], "positions_angstrom": [[-7.332, 0.851, 13.663], [-1.566, 0.935, 13.802], [-10.224, -4.343, 13.741], [-5.921, -1.65, 13.6], [-3.113, 3.536, 13.746], [-8.712, -6.858, 13.797], [-7.243, -4.406, 13.752], [-4.589, 1.059, 13.782], [-13.28, -4.264, 13.717], [-8.702, -1.814, 13.705], [-3.135, -1.561, 13.71], [-11.789, -6.791, 13.789], [-5.892, -3.412, 12.491], [-3.011, 1.765, 12.56], [-11.742, -3.431, 12.561], [-7.352, -2.596, 11.286], [-4.435, 2.597, 11.327], [-10.289, -7.598, 11.383], [-5.84, -5.14, 11.34], [-2.964, 0.045, 11.351], [-11.786, -5.074, 11.305], [-10.283, -2.553, 11.354], [-4.411, -2.568, 11.29], [-1.497, 2.612, 11.39], [-8.81, -5.113, 11.332], [-5.876, 0.009, 11.291], [-11.8, -10.145, 11.33], [-8.828, -1.713, 10.119], [-2.951, -1.665, 10.125], [-11.772, -6.802, 10.143], [-7.355, -5.945, 8.925], [-4.413, -0.849, 8.925], [-13.238, -5.945, 8.925], [-8.826, -3.397, 8.925], [-5.884, 1.698, 8.925], [-11.767, -8.492, 8.925], [-7.355, -0.849, 8.925], [-1.471, -0.849, 8.925], [-10.296, -5.945, 8.925], [-5.884, -3.397, 8.925], [-2.942, 1.698, 8.925], [-11.767, -3.397, 8.925], [-8.826, -5.095, 7.68], [-5.884, 0.0, 7.68], [-0.0, 0.0, 7.68], [-7.363, 0.854, 6.455], [-1.479, 0.854, 6.455], [-10.305, -4.242, 6.455], [-5.885, -1.705, 6.454], [-2.943, 3.39, 6.454], [-8.827, -6.801, 6.454], [-7.349, -4.241, 6.453], [-4.407, 0.854, 6.453], [-13.232, -4.241, 6.453], [-8.826, -1.698, 6.577], [-2.942, -1.698, 6.577], [-11.768, -6.794, 6.577], [-5.884, -3.395, 5.5], [-2.943, 1.7, 5.5], [-11.768, -3.395, 5.5], [-4.75, 3.986, 16.102], [-6.198, 6.564, 16.185], [-8.01, 4.498, 16.002], [-9.765, 2.326, 16.019], [-11.516, 0.172, 16.142], [-13.18, -1.933, 16.157], [-14.84, -4.098, 16.107], [-6.566, 1.926, 16.075], [-8.285, -0.214, 16.069], [-12.966, 2.749, 16.105], [-14.652, 0.645, 16.096], [-16.313, -1.514, 16.141], [-3.242, 3.781, 18.511], [-4.697, 6.324, 18.499], [-6.428, 4.212, 18.453], [-8.146, 2.112, 18.459], [-9.848, 0.017, 18.481], [-11.574, -2.107, 18.511], [-13.286, -4.263, 18.466], [-7.905, 6.758, 18.482], [-9.624, 4.67, 18.454], [-11.332, 2.564, 18.457], [-13.054, 0.442, 18.488], [-14.758, -1.712, 18.49], [-4.839, 4.026, 20.825], [-6.31, 6.574, 20.825], [-8.026, 4.451, 20.825], [-9.742, 2.328, 20.825], [-11.458, 0.205, 20.825], [-13.174, -1.918, 20.825], [-14.891, -4.042, 20.825], [-6.555, 1.903, 20.825], [-8.272, -0.22, 20.825], [-12.929, 2.752, 20.825], [-14.646, 0.629, 20.825], [-16.362, -1.494, 20.825], [-3.246, 3.814, 23.155], [-4.717, 6.362, 23.155], [-6.433, 4.238, 23.155], [-8.149, 2.115, 23.155], [-9.865, -0.008, 23.155], [-11.581, -2.131, 23.155], [-13.297, -4.254, 23.155], [-7.904, 6.786, 23.155], [-9.62, 4.663, 23.155], [-11.336, 2.54, 23.155], [-13.052, 0.417, 23.155], [-14.768, -1.706, 23.155]]}, "run_times": ["search of a film's placings with PET-MAD (108 atoms): 61 s on 16 vCPUs (AMD EPYC).", "r²SCAN+rVV10 relaxation of a slab, 5 runs (48 to 108 atoms): 55 to 352 s each on 16 vCPUs (AMD EPYC, Intel Xeon)."]}